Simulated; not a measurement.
{"formula": "Rh2FeSi", "space_group": "I4/mmm", "property": "Bader charges", "method": {"name": "r²SCAN, with Bader's analysis of the density", "program": "our DFT code", "known_error": "In our tests on over 100 crystals, our DFT code's and VASP's mean charges of an element differed by 0.01 e in the median, and by about 0.3 e at most, in perchlorates, where our DFT code's match a calculation with all the electrons."}, "notes": ["A Bader charge is not an oxidation state: in a salt it's usually smaller, and in an alloy it also counts how the atoms share the space.", "Our own script averages the atoms' charges, and gives any maximum of the density on a bond between two like atoms of a non-metal or metalloid to those atoms.", "Electrons between the atoms, as in an electride, count as an atom's unless the density has a maximum there.", "The remaining notes are on the crystal's structure and ground state.", "r²SCAN puts the magnetic metals Cr, Fe and Co too low in energy beside many of their compounds, so one that has been made can seem unstable, most of all where that element is among its competing phases.", "r²SCAN can give a metal moments that are too large, or that the real one lacks, and can choose the wrong order."], "caution": "The crystal's structure or ground state is in some doubt; see the notes after the results.", "values": {"mean_charges_e": {"Rh": -0.65, "Fe": 0.77, "Si": 0.53}, "mean_basin_volumes_Å3": {"Rh": 15.4, "Fe": 9.5, "Si": 11.3}}, "structure": {"cell": {"a": 3.958, "c": 6.592}, "sites": [["Rh", "4d", 0, 0.5, 0.25], ["Fe", "2a", 0, 0, 0], ["Si", "2b", 0, 0, 0.5]], "relaxed_in": "r²SCAN", "starting_structure": "a calculated one from the Alexandria database"}, "ground_state": {"method": "r²SCAN", "program": "our DFT code", "energy_above_hull_meV_per_atom": 51, "magnetic_order": "ferromagnetic"}, "notes_on_the_results": {"notes": ["The remaining notes are on the crystal's structure and ground state.", "Learned potentials relaxed some other structures of this formula and put them higher, and DFT didn't calculate them, so one may still be lower."]}, "run_times": {"this_property": ["Our DFT code, r²SCAN single point with Bader charges (4 atoms, 4,000 k-points, spin-polarised): 61 s on 4 vCPUs (AMD EPYC)."]}}